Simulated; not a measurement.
{"formula": "Fe5Zn2Al", "space_group": "I4/mmm", "property": "relaxed structure and formation energy", "method": {"name": "r²SCAN", "program": "dft", "known_error": "On magnetic metals in our tests, it missed measured formation enthalpies by 0.08 eV per atom and volumes by 2% on average. Its competing phases and elements may have used any of our builds. Put on one zero, their energies agreed within 0.13 meV per atom in nine of ten, but about one magnetic run in fifty ended in another state."}, "notes": ["A learned potential took the relaxation's first steps, and DFT finished it. No distortion of lower symmetry was looked for, except any that an order of spins or orbitals brings, so the crystal may be unstable against one.", "The hull is built from a list of measured and predicted phases of these elements, in the same method. Most of those were relaxed by a learned potential and then loosely by DFT, which in a few left the potential's cell as it was.", "In our tests the cohesive energies of 22 transition metals missed by 0.4 eV per atom on average, and a compound carries its elements' errors in proportion.", "The states at the Fermi level are averaged over about 0.1 eV.", "A label such as Fe1 counts that element's sites, in the structure's order.", "The formation energy is relative to ferromagnetic bcc Fe, hcp Zn and fcc Al.", "Our list of phases has no other structure of this formula, so none was compared.", "r²SCAN puts the magnetic metals Cr, Fe and Co too low in energy beside many of their compounds, so one that has been made can seem unstable, most of all where that element is among its competing phases. In our tests, the formation energies of CoSb, Co₂P, Zr₂Co, HfCo₂, FeGe, FeSi and Cr₃Si lay about 0.1 to 0.2 eV per atom above measured ones, but those of Pt's alloys with Cr or Fe (CrPt₃, FePt, FePt₃ and Fe₃Pt) lay about as far below.", "r²SCAN can give a metal moments that are too large, or that the real one lacks, and can choose the wrong order."], "structure": {"cell": {"a": 3.575, "c": 15.489}, "sites": [["Fe", "2a", 0, 0, 0], ["Fe", "8g", 0, 0.5, 0.1242], ["Zn", "4e", 0, 0, 0.2476], ["Al", "2b", 0, 0, 0.5]], "relaxed_in": "r²SCAN", "before_relaxation": {"source": "a calculated one from the Alexandria database", "space_group": "I4/mmm", "cell": {"a": 3.609, "c": 15.287}, "sites": [["Fe", "2a", 0, 0, 0], ["Fe", "8g", 0, 0.5, 0.1233], ["Zn", "4e", 0, 0, 0.2482], ["Al", "2b", 0, 0, 0.5]]}}, "values": {"formation_energy_eV_per_atom": -0.086, "energy_above_hull_meV_per_atom": 25, "cohesive_energy_eV_per_atom": 3.82, "band_gap_eV": 0.0, "states_at_fermi_level_per_eV_per_atom": 0.42, "unenhanced_sommerfeld_coefficient_mJ_per_K2_per_mol_of_atoms": 0.99, "density_g_per_cm3": 7.33, "volume_Å3_per_atom": 12.38, "magnetic_order": "ferromagnetic", "kind_of_order_is_decided_in_this_method": true, "net_moment_μB_per_formula_unit": 12.61, "dimensions_of_bonding": 3, "is_polar": false, "nearest_neighbours_Å": {"Fe–Al": 2.53, "Fe–Fe": 2.53, "Zn–Zn": 2.53}, "neighbours": {"Fe1": "4 Al at 2.53 Å and 8 Fe at 2.63 Å [cuboctahedron]", "Fe2": "6 Fe (4 at 2.53 and 2 at 2.63 Å), 4 Zn (2 at 2.62 and 2 at 2.67 Å) and 2 Al at 2.63 Å [cuboctahedron]", "Zn": "4 Zn at 2.53 Å and 8 Fe (4 at 2.62 and 4 at 2.67 Å) [cuboctahedron]", "Al": "12 Fe (4 at 2.53 and 8 at 2.63 Å) [cuboctahedron]"}, "shortest_distances_of_other_pairs_Å": {"Al–Al": 3.58, "Zn–Al": 3.91}, "lowest_mixture_of_other_formulas": [{"formula": "Fe5Al", "space_group": "C2/m", "share_of_atoms": 0.417, "formation_energy_eV_per_atom": -0.138, "structure_is_by_analogy": true}, {"formula": "Fe4Zn9", "space_group": "I-43m", "share_of_atoms": 0.361, "formation_energy_eV_per_atom": -0.031, "structure_is_from": "the Materials Project"}, {"formula": "Fe3Al", "space_group": "R-3m", "share_of_atoms": 0.222, "formation_energy_eV_per_atom": -0.188, "structure_is_from": "our own calculations"}], "energy_above_that_mixture_meV_per_atom": 25}, "run_times": {"relaxation_and_ground_state": ["The learned potential PET-OMat, first guess at the structure, which DFT may not use (8 atoms): 8 s on 4 vCPUs (AMD EPYC).", "r²SCAN single point, 11 runs: from 8 s (8 atoms, 100 k-points, spin-polarised) to 28 s (8 atoms, 1,125 k-points, spin-polarised) on 4 vCPUs (AMD EPYC), summing to 2.8 min.", "r²SCAN single point, 5 runs (spin-polarised): from 10 s (16 atoms, 200 k-points, light settings) to 29 s (32 atoms, 128 k-points, light settings) on 16 vCPUs, summing to 84 s.", "r²SCAN relaxation, 6 runs (spin-polarised): from 12 s (8 atoms, 400 k-points, 7 steps) to 2.4 min (32 atoms, 108 k-points, 12 steps) on 16 vCPUs, summing to 4.4 min.", "r²SCAN single point (8 atoms, 400 k-points, spin-polarised, light settings): 29 s on 4 vCPUs (AMD EPYC).", "r²SCAN single point (16 atoms, 200 k-points, spin-polarised, light settings): 24 s on 16 vCPUs (AMD EPYC).", "r²SCAN single point with band energies (8 atoms, 1,125 k-points, bands at 184 k-points, spin-polarised): 14 s on 16 vCPUs (AMD EPYC).", "Together these used 1.9 vCPU-hours."]}}